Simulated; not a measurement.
{"formula": "LuCo3", "space_group": "R-3m", "property": "cell", "units": {"volume": "Å³ per atom", "a": "Å", "c": "Å"}, "notes": ["A calculated cell leaves out zero-point and thermal expansion, unless its method names them.", "The starting structure is a calculated one from the Materials Project, with 12 atoms in the primitive cell.", "Each ground state has the lowest of a few collinear magnetic orders, which needn't be the real crystal's.", "A method without structure_from relaxed the crystal itself. Its time sums all of its runs on this crystal, with any search of magnetic orders. A method with structure_from starts from that ground state, whose runs its time leaves out, and so does one with relaxed_again_from, which then relaxes the crystal by its own method. Runs on elements and free atoms, which many crystals share, are mostly left out too. Machines differ, so like runs' times can differ severalfold. K-points are counted before symmetry."], "calculated": {"learned potentials": [{"method": "MACE-MPA-0 (a learned potential that was trained on PBE), at its own relaxed structure and not DFT's", "program": "UPET 0.3.1; MACE 0.3.16; ASE 3.30", "calculation": "a look by learned potentials", "values": {"volume": 14.22}, "vCPU_hours": 0.71, "longest_run": "The learned potentials MACE-MPA-0, PET-MAD, PET-OMat and PET-OMATPES, relaxation in each (38 atoms): 68 s on 4 vCPUs (AMD EPYC)", "time_is_shared_with": ["PET-OMATPES", "PET-OMat"]}, {"method": "PET-OMat (a learned potential that was trained on PBE), at its own relaxed structure and not DFT's", "program": "UPET 0.3.1; MACE 0.3.16; ASE 3.30", "calculation": "a look by learned potentials", "values": {"volume": 13.87}, "vCPU_hours": 0.71, "longest_run": "The learned potentials MACE-MPA-0, PET-MAD, PET-OMat and PET-OMATPES, relaxation in each (38 atoms): 68 s on 4 vCPUs (AMD EPYC)", "time_is_shared_with": ["PET-OMATPES", "MACE-MPA-0"]}, {"method": "PET-OMATPES (a learned potential that was trained on r²SCAN), at its own relaxed structure and not DFT's", "program": "UPET 0.3.1; MACE 0.3.16; ASE 3.30", "calculation": "a look by learned potentials", "values": {"volume": 13.88}, "vCPU_hours": 0.71, "longest_run": "The learned potentials MACE-MPA-0, PET-MAD, PET-OMat and PET-OMATPES, relaxation in each (38 atoms): 68 s on 4 vCPUs (AMD EPYC)", "time_is_shared_with": ["PET-OMat", "MACE-MPA-0"]}], "the local density approximation": [{"method": "LDA", "program": "our DFT code", "values": {"volume": 12.6, "a": 4.745, "c": 23.269}, "magnetic_order": "ferromagnetic", "vCPU_hours": 2.9, "longest_run": "Our DFT code, LDA single point (12 atoms, 256 k-points, spin-polarised, light settings): 2.8 min on 4 vCPUs (Intel Xeon)"}], "GGAs": [{"method": "AM05", "program": "VASP 6.6.1", "values": {"volume": 13.4, "a": 4.844, "c": 23.737}, "magnetic_order": "ferromagnetic"}, {"method": "BLYP", "program": "our DFT code", "values": {"volume": 14.63, "a": 4.991, "c": 24.406}, "magnetic_order": "ferromagnetic", "vCPU_hours": 11, "longest_run": "Our DFT code, BLYP single point, with its SCF unconverged (12 atoms, 196 k-points, spin-polarised, light settings): 14 min on 4 vCPUs (Intel Xeon)"}, {"method": "PBE", "program": "VASP 6.6.1", "values": {"volume": 14.1, "a": 4.934, "c": 24.068}, "magnetic_order": "ferromagnetic"}, {"method": "PBE", "program": "our DFT code", "values": {"volume": 14.07, "a": 4.931, "c": 24.054}, "magnetic_order": "ferromagnetic", "vCPU_hours": 9.4, "longest_run": "Our DFT code, PBE single point, with its SCF unconverged (12 atoms, 196 k-points, spin-polarised, light settings): 10 min on 4 vCPUs (Intel Xeon)"}, {"method": "PBEsol", "program": "our DFT code", "values": {"volume": 13.39, "a": 4.842, "c": 23.738}, "magnetic_order": "ferromagnetic", "vCPU_hours": 10, "longest_run": "Our DFT code, PBEsol single point, with its SCF unconverged (12 atoms, 242 k-points, spin-polarised, light settings): 19 min on 4 vCPUs (Intel Xeon)"}, {"method": "PBEsol", "program": "VASP 6.6.1", "values": {"volume": 13.42, "a": 4.846, "c": 23.756}, "magnetic_order": "ferromagnetic"}, {"method": "revPBE", "program": "our DFT code", "values": {"volume": 14.4, "a": 4.974, "c": 24.195}, "magnetic_order": "ferromagnetic", "vCPU_hours": 11, "longest_run": "Our DFT code, revPBE single point, with its SCF unconverged (24 atoms, 98 k-points, spin-polarised, light settings): 9.7 min on 4 vCPUs (Intel Xeon)"}, {"method": "RPBE", "program": "our DFT code", "values": {"volume": 14.53, "a": 4.991, "c": 24.252}, "magnetic_order": "ferromagnetic", "vCPU_hours": 13, "longest_run": "Our DFT code, RPBE single point, with its SCF unconverged (12 atoms, 196 k-points, spin-polarised, light settings): 18 min on 4 vCPUs (Intel Xeon)"}], "GGAs with dispersion forces": [{"method": "BEEF-vdW", "program": "VASP 6.6.1", "values": {"volume": 14.34, "a": 4.968, "c": 24.157}, "magnetic_order": "ferromagnetic"}, {"method": "optB86b-vdW", "program": "VASP 6.6.1", "values": {"volume": 13.66, "a": 4.876, "c": 23.88}, "magnetic_order": "ferromagnetic"}, {"method": "optB88-vdW", "program": "VASP 6.6.1", "values": {"volume": 13.88, "a": 4.901, "c": 24.018}, "magnetic_order": "ferromagnetic"}, {"method": "PBE+D3", "program": "our DFT code", "values": {"volume": 13.61, "a": 4.872, "c": 23.833}, "magnetic_order": "ferromagnetic", "vCPU_hours": 7.9, "longest_run": "Our DFT code, PBE+D3 single point, with its SCF unconverged (12 atoms, 196 k-points, spin-polarised, light settings): 8.5 min on 4 vCPUs (Intel Xeon)"}, {"method": "rev-vdW-DF2", "program": "VASP 6.6.1", "values": {"volume": 13.71, "a": 4.881, "c": 23.918}, "magnetic_order": "ferromagnetic"}, {"method": "revPBE+D3", "program": "our DFT code", "values": {"volume": 13.51, "a": 4.862, "c": 23.765}, "magnetic_order": "ferromagnetic", "vCPU_hours": 10, "longest_run": "Our DFT code, revPBE+D3 single point, with its SCF unconverged (12 atoms, 196 k-points, spin-polarised, light settings): 14 min on 4 vCPUs (Intel Xeon)"}, {"method": "rVV10", "program": "VASP 6.6.1", "values": {"volume": 14.22, "a": 4.945, "c": 24.176}, "magnetic_order": "ferromagnetic"}, {"method": "vdW-DF-cx", "program": "VASP 6.6.1", "values": {"volume": 13.46, "a": 4.851, "c": 23.777}, "magnetic_order": "ferromagnetic"}, {"method": "vdW-DF2", "program": "VASP 6.6.1", "values": {"volume": 15.02, "a": 5.041, "c": 24.579}, "magnetic_order": "ferromagnetic"}, {"method": "vdW-DF3-opt2", "program": "VASP 6.6.1", "values": {"volume": 13.65, "a": 4.874, "c": 23.888}, "magnetic_order": "ferromagnetic"}], "meta-GGAs": [{"method": "LAK", "program": "VASP 6.6.1", "values": {"volume": 15.21, "a": 5.13, "c": 24.033}, "magnetic_order": "ferromagnetic"}, {"method": "MS2", "program": "VASP 6.6.1", "notes": ["In our tests on magnetic metals, MS2's runs in VASP on one structure settled in states up to 0.17 eV per atom apart."], "values": {"volume": 13.6, "a": 4.87, "c": 23.83}, "magnetic_order": "antiferromagnetic, undecided"}, {"method": "r²SCAN", "program": "our DFT code", "values": {"volume": 14.01, "a": 4.969, "c": 23.593}, "magnetic_order": "ferromagnetic", "vCPU_hours": 8.1, "longest_run": "Our DFT code, r²SCAN single point (12 atoms, 196 k-points, spin-polarised, light settings): 7.9 min on 16 vCPUs (Intel Xeon)"}, {"method": "r²SCAN", "program": "VASP 6.6.1", "values": {"volume": 14.06, "a": 4.978, "c": 23.59}, "magnetic_order": "ferromagnetic"}, {"method": "r²SCAN", "program": "ABINIT 10.8.3", "values": {"volume": 14.14, "a": 4.985, "c": 23.651}, "magnetic_order": "ferromagnetic, undecided"}, {"method": "r²SCAN+D3", "program": "our DFT code", "values": {"volume": 13.78, "a": 4.938, "c": 23.503}, "magnetic_order": "ferromagnetic", "vCPU_hours": 6.5, "longest_run": "Our DFT code, r²SCAN+D3 single point (12 atoms, 196 k-points, spin-polarised, light settings): 8.5 min on 4 vCPUs (Intel Xeon)"}, {"method": "r²SCAN+D4", "program": "our DFT code", "values": {"volume": 13.89, "a": 4.952, "c": 23.547}, "magnetic_order": "ferromagnetic", "vCPU_hours": 6.1, "longest_run": "Our DFT code, r²SCAN+D4 relaxation (12 atoms, 256 k-points, spin-polarised, 9 steps): 3.2 min on 16 vCPUs (Intel Xeon)"}, {"method": "r²SCAN+rVV10", "program": "our DFT code", "values": {"volume": 13.83, "a": 4.944, "c": 23.52}, "magnetic_order": "ferromagnetic", "vCPU_hours": 7.5, "longest_run": "Our DFT code, r²SCAN+rVV10 single point (12 atoms, 196 k-points, spin-polarised, light settings): 6.8 min on 4 vCPUs (Intel Xeon)"}], "hybrid functionals": [{"method": "B3LYP", "program": "our DFT code", "values": {"volume": 15.19, "a": 5.15, "c": 23.816}, "magnetic_order": "ferromagnetic", "vCPU_hours": 93, "longest_run": "Our DFT code, B3LYP relaxation (24 atoms, 49 k-points, spin-polarised, 8 steps): 67 min on 32 vCPUs (AMD EPYC)"}, {"method": "HSE06", "program": "our DFT code", "values": {"volume": 15.03, "a": 5.136, "c": 23.691}, "magnetic_order": "ferromagnetic", "vCPU_hours": 42, "longest_run": "Our DFT code, HSE06 relaxation (24 atoms, 49 k-points, spin-polarised, 7 steps): 31 min on 32 vCPUs (AMD EPYC)"}, {"method": "HSE06+D3", "program": "our DFT code", "values": {"volume": 14.44, "a": 5.06, "c": 23.443}, "magnetic_order": "ferromagnetic", "vCPU_hours": 58, "longest_run": "Our DFT code, HSE06+D3 relaxation (24 atoms, 49 k-points, spin-polarised, 6 steps): 48 min on 32 vCPUs (Intel Xeon)"}, {"method": "HSEsol", "program": "our DFT code", "values": {"volume": 14.29, "a": 5.038, "c": 23.409}, "magnetic_order": "ferromagnetic", "vCPU_hours": 62, "longest_run": "Our DFT code, HSEsol relaxation (24 atoms, 49 k-points, spin-polarised, 7 steps): 52 min on 32 vCPUs (Intel Xeon)"}, {"method": "PBE0", "program": "our DFT code", "values": {"volume": 15.02, "a": 5.122, "c": 23.801}, "magnetic_order": "ferromagnetic", "vCPU_hours": 102, "longest_run": "Our DFT code, PBE0 single point (24 atoms, 49 k-points, spin-polarised): 67 min on 32 vCPUs (Intel Xeon)"}, {"method": "r²SCAN0", "program": "our DFT code", "values": {"volume": 15.41, "a": 5.17, "c": 23.967}, "magnetic_order": "ferromagnetic", "vCPU_hours": 92, "longest_run": "Our DFT code, r²SCAN0 relaxation (12 atoms, 98 k-points, spin-polarised, 9 steps): 52 min on 32 vCPUs (Intel Xeon)"}, {"method": "r²SCANh", "program": "our DFT code", "values": {"volume": 14.41, "a": 5.049, "c": 23.491}, "magnetic_order": "ferromagnetic", "vCPU_hours": 82, "longest_run": "Our DFT code, r²SCANh relaxation (24 atoms, 49 k-points, spin-polarised, 6 steps): 62 min on 32 vCPUs (Intel Xeon)"}]}, "without_a_value": [{"methods": ["PBE+U in our DFT code"], "why": "Our set-up doesn't run it: PBE+U's Hubbard U and elements' energies were fitted to oxides, and don't hold in an alloy."}, {"methods": ["SCAN in VASP"], "why": "Our set-up doesn't run it."}, {"methods": ["revTPSS in VASP"], "why": "Our set-up doesn't run it."}, {"methods": ["r²SCAN-L in VASP"], "why": "Our set-up doesn't run it."}, {"methods": ["OFR2 in VASP"], "why": "It gave no result. The electrons did not reach self-consistency."}]}